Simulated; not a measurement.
{"material": "amorphous SiO₂/largely crystalline HfO₂ with an oxide layer of 50% Al and 50% Ge", "family": "dipole layers between amorphous silica and largely crystalline hafnia", "design": {"dopant": "Ge", "codopant": "Al", "share": 50}, "added_cations_1e14_per_cm2": {"Al": 3.63, "Ge": 3.63}, "method": "Learned potentials made this structure. NEP89 quenched the two films, and PET-MAD relaxed them, and then, with every mass set to 25 u, melted the middle of the stack at 5000 K, held it at 3200 K for 4.5 ps, cooled it to 1400 K in 9 ps and then to 100 K, and relaxed it. r²SCAN at 500 eV (PAW, Γ point, dipole correction) then relaxed it for up to 12 steps, towards 0.12 eV/Å. Atoms tagged 0 stayed where the potentials put them, and those tagged 2 moved as one body. The undoped stacks' and crystalline oxides' values were calculated beforehand in the DFT code, with the same PAW files. A threshold shift is the vacuum step of a blank, which is the same stack with a layer of HfO₂, less this stack's.", "check_against_measurements": "This method missed its check: for six elements, differences between mean shifts were 0.32 V off, where 0.25 was allowed and predicting no change gives 0.44. That supports a large change's direction, and not its size. The other quantities are unchecked. Measured with Al alone, in other stacks: +40 mV for each 10¹⁴/cm² (Suarez-Segovia et al., IEEE Electron Device Letters), and +0.12 V for 0.56 nm of its oxide (Zheng et al., IEEE Transactions on Electron Devices, 2022). No measured shift was compared for Ge.", "limits": "There is no silicon channel, gate metal or fixed charge, and the layer was put at the interface by hand. The potentials have no explicit long-range electrostatics. PET-MAD's energies favour large dipoles more than r²SCAN's do, so it probably exaggerates differences between layers. The slab's free faces can set its gap. The melt's height is fixed by an assumed volume for each oxide, which the added thickness mostly repeats.", "note": "This is one small glass. Its step scatters from glass to glass by 0.6 to 1.2 V, depending on the layer, so only the mean of many is a prediction. A state's shares are as the DFT code divides it among the atoms, and another division would give other shares.", "zero_of_the_shifts": "The blank only adds HfO₂ to HfO₂, which should shift nothing, yet its vacuum step lies 0.26 ± 0.05 V from that of the stack with no layer, for an unknown cause. So the zero of these shifts is unsure by about that much, and those from the blank were mostly more negative than the measured ones.", "threshold_shift_of_all_cells_V": {"mean": 0.237, "standard_error": 0.084, "cells": 124, "mean_from_the_stack_with_no_layer": 0.502}, "r2SCAN": {"vacuum_step_hafnia_less_silica_eV": -2.899, "slab_gap_eV": 1.791, "highest_filled_state_shares": {"Si": 0.04, "O": 0.96, "Hf": 0.0, "Ge": 0.0, "Al": 0.0}, "lowest_empty_state_shares": {"Si": 0.47, "O": 0.52, "Hf": 0.0, "Ge": 0.0, "Al": 0.0}, "threshold_shift_V": 0.807, "largest_force_left_eV_per_angstrom": 0.051, "dopants": {"Al": {"effective_coordination_number": 3.93, "oxygen_bond_angstrom": 1.772, "share_of_its_oxygens_on_Si": 0.6, "share_of_its_oxygens_on_Hf": 0.33}, "Ge": {"effective_coordination_number": 3.97, "oxygen_bond_angstrom": 1.758, "share_of_its_oxygens_on_Si": 0.38, "share_of_its_oxygens_on_Hf": 0.44}}, "Si_O_Si_bridges": 40, "oxygens_on_one_Si": 15, "O_O_bonds": 0}, "structure_from_the_learned_potentials": {"cell_angstrom": [10.5, 10.5, 29.0], "elements": "Si O Si Si Si O O O O Si O O Si O O O O O Si O O Si O O Si Si O Si O Si O O O O Si O O Si O Si O O O Si Si O Si Si Si O Si O O O Si O O O O O O O O Si O O O O O Si O O O Hf Hf Hf Hf Hf Hf O Hf O Hf O O O O O Hf Hf O O O O Hf O O O Hf O O O O O Hf O O O O Hf Hf Hf Hf O O O O O O O O Hf O Hf O O O Hf O O O O Hf O O O O Hf O Hf O O Hf O O Ge O O Al Al O Ge O O O O Ge O Al O Ge O O O Al O", "tags": "1111011000111011111000110010011000100100011110010011110001100100001101111212212111112121222112222111121212112122121122111121122111221122222212221111111111111111111111", "positions_angstrom": [[10.078, 9.382, 13.174], [7.202, 3.656, 11.613], [7.656, 5.544, 14.616], [2.188, 7.09, 9.635], [8.864, 7.868, 6.478], [9.757, 9.999, 11.706], [1.319, 5.771, 10.164], [5.533, 2.681, 6.815], [7.373, 4.471, 6.175], [2.384, 2.802, 9.031], [3.12, 8.99, 13.365], [8.296, 5.561, 10.334], [3.112, 2.949, 12.729], [10.433, 10.126, 8.706], [4.858, 10.153, 10.626], [7.244, 0.179, 11.46], [8.789, 8.586, 13.759], [3.2, 1.646, 9.827], [8.447, 4.688, 11.756], [9.747, 3.645, 5.526], [7.304, 3.575, 8.62], [9.928, 2.061, 5.907], [6.952, 6.994, 14.874], [0.649, 8.207, 12.954], [4.35, 5.27, 8.935], [6.373, 3.944, 7.326], [2.445, 7.855, 11.055], [0.784, 9.171, 7.694], [3.167, 4.187, 8.816], [2.519, 6.217, 15.125], [10.003, 4.278, 11.607], [6.188, 0.344, 5.797], [8.029, 0.079, 7.642], [1.421, 7.861, 8.38], [0.986, 4.372, 10.957], [2.064, 2.247, 7.568], [4.922, 0.519, 8.149], [5.702, 3.49, 11.004], [10.311, 8.581, 6.557], [8.949, 4.845, 6.308], [3.718, 6.763, 9.015], [1.29, 5.286, 15.625], [7.653, 9.146, 17.554], [8.25, 4.94, 8.901], [4.67, 0.954, 9.677], [1.906, 10.106, 7.011], [2.13, 1.106, 6.434], [8.746, 0.755, 11.484], [5.07, 1.144, 6.649], [5.334, 5.141, 7.667], [5.841, 10.128, 11.95], [6.105, 8.639, 12.619], [5.679, 2.162, 10.084], [8.882, 5.379, 15.699], [7.746, 10.481, 6.036], [3.649, 1.097, 5.851], [9.071, 6.394, 5.803], [5.283, 4.86, 10.214], [4.576, 3.31, 12.136], [9.815, 1.931, 7.536], [0.899, 1.515, 5.436], [5.112, 0.543, 13.034], [9.45, 4.824, 7.865], [9.256, 0.728, 8.474], [8.181, 7.773, 7.963], [7.981, 8.925, 5.596], [2.065, 4.027, 12.13], [8.945, 1.326, 9.959], [8.751, 1.072, 5.319], [2.193, 7.873, 12.672], [8.266, 5.532, 13.097], [1.058, 3.172, 9.866], [1.769, 6.361, 19.979], [7.059, 9.18, 23.252], [5.326, 7.537, 17.985], [8.809, 6.596, 22.153], [5.306, 1.344, 22.15], [3.558, 5.084, 19.579], [5.307, 6.594, 22.154], [7.104, 6.518, 18.056], [7.036, 5.008, 19.544], [3.551, 3.688, 18.141], [8.763, 2.396, 18.228], [3.553, 6.565, 18.159], [1.806, 10.475, 23.621], [8.868, 3.812, 19.697], [0.062, 5.187, 21.674], [1.638, 3.854, 19.703], [0.058, 9.183, 23.253], [1.807, 6.594, 22.157], [0.054, 10.437, 21.668], [0.042, 1.267, 18.268], [1.88, 1.056, 19.993], [3.555, 10.432, 21.666], [0.058, 3.931, 23.254], [7.058, 2.457, 21.862], [1.805, 2.781, 23.678], [5.338, 6.334, 19.983], [8.896, 7.643, 18.384], [3.431, 0.219, 15.228], [7.029, 3.559, 18.009], [8.809, 8.032, 23.68], [0.007, 0.03, 14.225], [5.307, 10.473, 23.623], [7.063, 10.218, 19.562], [0.058, 7.713, 21.862], [8.709, 1.295, 16.043], [6.89, 0.993, 17.847], [8.805, 10.473, 23.627], [3.511, 10.238, 19.484], [8.809, 1.345, 22.152], [3.558, 9.18, 23.251], [0.08, 10.212, 19.558], [1.807, 8.034, 23.681], [5.36, 1.066, 19.979], [8.805, 6.348, 20.009], [7.059, 10.43, 21.667], [3.557, 7.707, 21.865], [5.344, 9.084, 19.286], [1.799, 9.034, 19.834], [5.016, 8.365, 16.271], [5.25, 2.511, 18.385], [0.057, 2.465, 21.86], [1.822, 2.38, 18.339], [6.514, 4.429, 14.762], [7.058, 7.707, 21.863], [8.804, 5.223, 23.624], [1.738, 7.676, 18.271], [8.762, 9.04, 19.859], [10.315, 3.753, 17.555], [5.308, 2.781, 23.677], [3.554, 5.18, 21.671], [0.023, 5.021, 19.536], [5.33, 3.859, 19.879], [7.055, 5.181, 21.669], [3.556, 2.458, 21.863], [5.305, 5.222, 23.627], [3.556, 3.929, 23.254], [8.809, 2.782, 23.68], [1.805, 1.346, 22.149], [1.842, 2.306, 16.333], [5.308, 8.032, 23.677], [7.058, 3.929, 23.252], [1.807, 5.224, 23.633], [3.593, 1.198, 18.056], [3.388, 1.904, 15.768], [3.54, 3.135, 14.341], [10.219, 3.13, 14.69], [3.474, 0.161, 13.385], [3.443, 9.036, 16.004], [4.95, 2.629, 16.236], [7.093, 8.517, 14.054], [8.904, 1.72, 12.764], [3.032, 9.231, 17.738], [6.773, 9.999, 14.995], [0.021, 8.896, 17.986], [7.552, 0.029, 16.426], [3.93, 5.529, 15.5], [4.88, 4.133, 15.163], [2.494, 6.501, 13.509], [10.339, 4.374, 15.838], [2.541, 1.46, 12.719], [0.025, 6.41, 18.046], [2.287, 7.649, 15.938], [9.627, 1.542, 14.368], [8.627, 1.121, 19.898]]}, "structure_after_r2SCAN": {"cell_angstrom": [10.5, 10.5, 29.0], "elements": "Si O Si Si Si O O O O Si O O Si O O O O O Si O O Si O O Si Si O Si O Si O O O O Si O O Si O Si O O O Si Si O Si Si Si O Si O O O Si O O O O O O O O Si O O O O O Si O O O Hf Hf Hf Hf Hf Hf O Hf O Hf O O O O O Hf Hf O O O O Hf O O O Hf O O O O O Hf O O O O Hf Hf Hf Hf O O O O O O O O Hf O Hf O O O Hf O O O O Hf O O O O Hf O Hf O O Hf O O Ge O O Al Al O Ge O O O O Ge O Al O Ge O O O Al O", "tags": "1111011000111011111000110010011000100100011110010011110001100100001101111212212111112121222112222111121212112122121122111121122111221122222212221111111111111111111111", "positions_angstrom": [[10.039, 9.473, 13.138], [7.197, 3.722, 11.596], [7.585, 5.657, 14.492], [2.205, 7.132, 9.623], [8.864, 7.868, 6.478], [9.827, 10.117, 11.67], [1.317, 5.844, 10.153], [5.533, 2.681, 6.815], [7.373, 4.471, 6.175], [2.384, 2.802, 9.031], [3.085, 9.118, 13.439], [8.231, 5.658, 10.271], [3.068, 3.056, 12.649], [10.433, 10.126, 8.706], [4.824, 10.121, 10.555], [7.274, 0.035, 11.389], [8.748, 8.597, 13.589], [3.198, 1.657, 9.834], [8.411, 4.794, 11.67], [9.747, 3.645, 5.526], [7.304, 3.575, 8.62], [9.928, 2.061, 5.907], [6.936, 7.116, 14.841], [0.67, 8.346, 12.967], [4.35, 5.27, 8.935], [6.373, 3.944, 7.326], [2.452, 7.975, 11.022], [0.784, 9.171, 7.694], [3.167, 4.187, 8.816], [2.463, 6.331, 15.002], [9.965, 4.368, 11.539], [6.188, 0.344, 5.797], [8.029, 0.079, 7.642], [1.421, 7.861, 8.38], [0.949, 4.436, 10.893], [2.064, 2.247, 7.568], [4.922, 0.519, 8.149], [5.707, 3.512, 10.998], [10.311, 8.581, 6.557], [8.949, 4.845, 6.308], [3.718, 6.763, 9.015], [1.227, 5.407, 15.476], [7.47, 9.424, 17.356], [8.187, 5.054, 8.822], [4.662, 0.966, 9.661], [1.906, 10.106, 7.011], [2.13, 1.106, 6.434], [8.706, 0.77, 11.424], [5.07, 1.144, 6.649], [5.334, 5.141, 7.667], [5.822, 10.101, 11.848], [5.99, 8.624, 12.569], [5.681, 2.145, 10.132], [8.797, 5.446, 15.576], [7.746, 10.481, 6.036], [3.649, 1.097, 5.851], [9.071, 6.394, 5.803], [5.279, 4.87, 10.208], [4.571, 3.382, 12.138], [9.815, 1.931, 7.536], [0.899, 1.515, 5.436], [5.123, 0.595, 12.889], [9.45, 4.824, 7.865], [9.256, 0.728, 8.474], [8.181, 7.773, 7.963], [7.981, 8.925, 5.596], [2.038, 4.138, 12.064], [8.903, 1.362, 9.925], [8.751, 1.072, 5.319], [2.192, 7.999, 12.627], [8.218, 5.681, 12.992], [1.05, 3.202, 9.848], [1.564, 6.666, 19.722], [6.851, 9.484, 22.996], [5.124, 7.798, 17.718], [8.601, 6.9, 21.898], [5.098, 1.648, 21.895], [3.357, 5.352, 19.341], [5.098, 6.897, 21.899], [6.911, 6.794, 17.829], [6.842, 5.298, 19.3], [3.347, 3.918, 17.947], [8.57, 2.667, 18.008], [3.372, 6.808, 17.928], [1.597, 10.779, 23.366], [8.685, 4.117, 19.445], [-0.146, 5.491, 21.418], [1.448, 4.149, 19.508], [-0.15, 9.486, 22.997], [1.598, 6.898, 21.902], [-0.154, 10.74, 21.413], [-0.174, 1.51, 18.078], [1.713, 1.339, 19.736], [3.347, 10.735, 21.411], [-0.15, 4.234, 22.999], [6.85, 2.761, 21.607], [1.597, 3.084, 23.423], [5.142, 6.632, 19.744], [8.713, 7.91, 18.13], [3.372, 0.443, 15.078], [6.832, 3.826, 17.81], [8.6, 8.335, 23.424], [-0.155, 0.115, 14.245], [5.098, 10.776, 23.368], [6.872, 10.479, 19.322], [-0.15, 8.017, 21.607], [8.541, 1.575, 15.898], [6.671, 1.247, 17.617], [8.597, 10.777, 23.372], [3.328, 10.494, 19.182], [8.6, 1.649, 21.897], [3.35, 9.484, 22.996], [-0.096, 10.448, 19.315], [1.599, 8.338, 23.426], [5.137, 1.341, 19.738], [8.62, 6.648, 19.763], [6.851, 10.734, 21.412], [3.348, 8.01, 21.61], [5.152, 9.36, 19.023], [1.637, 9.316, 19.55], [4.878, 8.578, 15.981], [5.073, 2.781, 18.194], [-0.151, 2.768, 21.604], [1.584, 2.671, 18.127], [6.418, 4.569, 14.597], [6.85, 8.011, 21.608], [8.596, 5.526, 23.369], [1.56, 7.936, 17.974], [8.583, 9.319, 19.626], [10.234, 3.954, 17.38], [5.099, 3.084, 23.421], [3.345, 5.483, 21.416], [-0.16, 5.314, 19.29], [5.135, 4.164, 19.659], [6.847, 5.485, 21.413], [3.348, 2.761, 21.608], [5.097, 5.526, 23.371], [3.348, 4.233, 22.999], [8.601, 3.085, 23.425], [1.596, 1.65, 21.893], [1.658, 2.505, 16.137], [5.1, 8.336, 23.422], [6.849, 4.232, 22.997], [1.599, 5.527, 23.378], [3.407, 1.448, 17.746], [3.255, 2.073, 15.719], [3.394, 3.296, 14.261], [10.14, 3.257, 14.478], [3.485, 0.309, 13.269], [3.288, 9.196, 15.642], [4.843, 2.826, 16.089], [7.063, 8.589, 13.938], [8.76, 1.752, 12.695], [2.898, 9.451, 17.435], [6.815, 10.161, 14.748], [-0.162, 9.157, 17.739], [7.381, 0.297, 16.222], [3.882, 5.689, 15.42], [4.782, 4.278, 14.983], [2.509, 6.604, 13.395], [10.28, 4.489, 15.627], [2.522, 1.559, 12.591], [-0.168, 6.668, 17.778], [2.143, 7.781, 15.756], [9.513, 1.662, 14.264], [8.375, 1.43, 19.663]]}, "run_times": ["melt and quench of 2 cells with the learned potential PET-MAD, 64 runs (166 atoms): 2,075 to 5,449 s each on 4 vCPUs (AMD EPYC, Intel Xeon).", "r²SCAN relaxation, 128 runs (166 atoms): 101 to 726 s each on 16 vCPUs (AMD EPYC, Intel Xeon).", "HSE06 single point, 4 runs (166 atoms): 355 to 490 s each on 16 vCPUs (AMD EPYC)."]}